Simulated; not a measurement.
{"formula": "Cs2ZnGe3Te8", "space_group": "P2_12_12_1", "property": "relaxed structure and ground state", "method": {"name": "SCAN", "program": "VASP 6.6.1", "in_general": "The crystal is relaxed with density functional theory in VASP, a plane-wave PAW code, using SCAN, a meta-GGA functional, with spin. DFT starts from a learned potential's guess (PET-MAD or PET-OMat) where that lies near the starting structure, and from the starting structure too where the guess goes far. A few collinear magnetic orders are tried wherever a moment survives, and the relaxation keeps the starting symmetry unless such an order lowers it. All this is at 0 K, for perfectly ordered crystals, without zero-point energy, spin–orbit coupling, a Hubbard U or long-range dispersion forces. VASP gives the energies, forces and stresses, and our own optimiser moves the atoms and the cell, with the stress corrected for the finite cutoff.", "caveats": ["Spin–orbit coupling, which is left out, may narrow this gap. In our tests on 257 tellurides, pooled over methods from PBE and r²SCAN to hybrids and G₀W₀, it took 0.2 eV off the gap in the median, and up to 0.6."]}, "structure": {"cell": {"a": 8.213, "b": 13.429, "c": 18.928}, "sites": [["Cs", "4a", 0.2465, 0.1155, 0.4488], ["Cs", "4a", 0.2451, 0.8134, 0.3501], ["Zn", "4a", 0.0123, 0.0028, 0.1532], ["Ge", "4a", 0.0032, 0.5129, 0.8479], ["Ge", "4a", 0.2345, 0.5669, 0.52], ["Ge", "4a", 0.2413, 0.5596, 0.1768], ["Te", "4a", 0.0065, 0.8867, 0.5451], ["Te", "4a", 0.0118, 0.8896, 0.7607], ["Te", "4a", 0.0215, 0.1208, 0.266], ["Te", "4a", 0.0302, 0.1206, 0.0409], ["Te", "4a", 0.2383, 0.3743, 0.546], ["Te", "4a", 0.2379, 0.3784, 0.3426], ["Te", "4a", 0.2457, 0.1301, 0.6525], ["Te", "4a", 0.2465, 0.3674, 0.151]], "relaxed_in": "SCAN", "starting_structure": "a measured one from the Crystallography Open Database", "before_relaxation": {"space_group": "P2_12_12_1", "cell": {"a": 8.134, "b": 13.114, "c": 18.826}, "sites": [["Cs", "4a", 0.2474, 0.1158, 0.4498], ["Cs", "4a", 0.2467, 0.8198, 0.3487], ["Zn", "4a", 0.0118, 0.0002, 0.1543], ["Ge", "4a", 0.004, 0.5141, 0.847], ["Ge", "4a", 0.2366, 0.57, 0.517], ["Ge", "4a", 0.2428, 0.5558, 0.1761], ["Te", "4a", 0.0087, 0.8841, 0.5472], ["Te", "4a", 0.0134, 0.8905, 0.7621], ["Te", "4a", 0.0201, 0.1203, 0.268], ["Te", "4a", 0.0296, 0.1245, 0.0426], ["Te", "4a", 0.2394, 0.3754, 0.5457], ["Te", "4a", 0.2402, 0.3736, 0.3427], ["Te", "4a", 0.2434, 0.1342, 0.6518], ["Te", "4a", 0.2457, 0.3614, 0.1473]]}}, "values": {"volume_Å3_per_atom": 37.28, "density_g_per_cm3": 5.0, "formation_energy_eV_per_atom": -0.454, "band_gap_eV": 0.68, "least_direct_gap_eV": 0.7, "magnetic_order": "none"}, "measured": ["Measured at an unlisted temperature: a = 8.134 Å, b = 13.114 Å and c = 18.826 Å (Morris et al., Chemistry of Materials, 2013; COD 4001808). The relaxed volume is 4.0% larger. In the measured cell, the relaxed fractional coordinates put every atom within 0.11 Å of its measured place."], "notes_on_the_results": {"notes": ["Relaxed Cs₂ZnGe₃Te₈: space group P2_12_12_1, 56 atoms in the primitive cell, 37.28 Å³ per atom, 5.00 g/cm³", "Neighbours: Cs1 has 9 Te at 3.86 to 4.18 Å. Cs2 has 9 Te at 3.82 to 4.29 Å [2 more Te at 4.77 to 4.79 Å]. Zn has 4 Te (2 at 2.65, 1 at 2.66 and 1 at 2.67 Å) [ZnTe₄ tetrahedron, angles 99 to 116°]. Ge1, Ge2 and Ge3 have 4 Te at 2.55 to 2.64 Å [GeTe₄ tetrahedron, angles 99 to 116°]. Te1 and Te5 have 2 Ge at 2.63 to 2.64 Å (81 to 100° apart) and 3 Cs at 3.93 to 4.29 Å. Te2 and Te8 have 2 Ge at 2.61 to 2.64 Å (81 to 99° apart) and 2 Cs at 4.08 to 4.24 Å. Te3 and Te7 have 1 Ge at 2.55 to 2.58 Å, 1 Zn at 2.66 to 2.67 Å (Ge–Te–Zn 97 to 100°) and 2 Cs at 3.82 to 4.04 Å. Te4 has 1 Ge at 2.56 Å, 1 Zn at 2.65 Å (Ge–Te–Zn 98°) and 3 Cs (1 at 4.01, 1 at 4.06 and 1 at 4.15 Å). Te6 has 1 Ge at 2.58 Å, 1 Zn at 2.65 Å (Ge–Te–Zn 106°) and 1 Cs at 4.06 Å. The shortest Ge–Ge distance is 3.43 Å and Zn–Ge 3.91 Å.", "Formation energy: −0.454 eV per atom, from bcc Cs (space group Im-3m), hcp Zn (space group P6_3/mmc), Ge (space group Fd-3m) and trigonal Te (space group P3_121).", "Magnetism: no moments survive from a start with parallel spins.", "Band gap (SCAN): 0.68 eV, indirect, from Γ to a point near k = (0, 0.33, 0). At their nearest, the two edges' k-points lie 0.16 Å⁻¹ apart. The least direct gap is 0.70 eV, at a point near k = (0, 0.22, 0). Spin–orbit coupling, which is left out, may narrow this gap. In our tests on 257 tellurides, pooled over methods from PBE and r²SCAN to hybrids and G₀W₀, it took 0.2 eV off the gap in the median, and up to 0.6. Here k is in the reciprocal axes of the conventional cell."]}, "run_times": {"this_calculation": ["The learned potential PET-MAD, first guess at the structure, which DFT may not use (56 atoms): 23 s on 4 vCPUs (AMD EPYC).", "VASP, SCAN single point, 2 runs (56 atoms): 24 min (4 k-points, spin-polarised, light settings) and 57 min (16 k-points) on 16 vCPUs (Intel Xeon).", "The learned potential PET-OMat, finite-difference Hessian to precondition DFT's relaxation, 2 runs (56 atoms): 24 to 29 s each on 4 vCPUs.", "VASP, SCAN relaxation, 2 runs (56 atoms): 75 min (12 k-points, 5 steps) and 1.9 h (6 k-points, 10 steps) on 32 vCPUs.", "VASP, SCAN single point with band energies (56 atoms, 12 k-points, bands at 51 k-points): 3.9 h on 32 vCPUs (AMD EPYC).", "Together these used 248 vCPU-hours."]}}